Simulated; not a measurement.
{"formula": "Ge", "space_group": "Fd-3m", "property": "the optical frequencies, with the atoms that move in each", "method": {"name": "lattice dynamics at Γ, starting from the crystal as relaxed in LAK", "program": "VASP 6.6.1", "run_in": "LAK", "as_run": ["VASP calculated the vibrations at Γ from displacements in LAK, for the relaxed crystal."], "in_general": "The harmonic frequencies at the zone centre of the primitive cell are calculated in the ground state's own method and magnetic order, for a metal or an insulator. They leave out the longitudinal shift, anharmonicity and the rest of the zone, so they can't show that a crystal is stable. Against 15 or more crystals' measurements, r²SCAN's and HSE06's highest frequency was typically 2 or 3% off, more if soft. Our DFT code gives the force constants, or VASP the forces on displaced atoms, from which our own scripts take them. The scripts impose the crystal's symmetry and the acoustic sum rule, and find the modes."}, "notes": ["VASP calculated the vibrations at Γ from displacements in LAK, for the relaxed crystal."], "structure": {"origin_choice": 2, "cell": {"a": 5.789}, "sites": [["Ge", "8a", 0.125, 0.125, 0.125]], "relaxed_in": "LAK", "starting_structure": "a measured one from the Crystallography Open Database"}, "values": {"lowest_optical_vibration_at_Γ_in_cm⁻¹": 298, "highest_vibration_at_Γ_without_the_longitudinal_shift_in_cm⁻¹": 298}, "notes_on_the_results": {"notes": ["Optical vibrations at Γ in cm⁻¹: 298 (×3).", "The root mean square of all the frequencies at Γ, with the three acoustic ones as zero, is 210 cm⁻¹."]}, "run_times": {"this_calculation": ["VASP, LAK forces in one displaced cell for Γ phonons (2 atoms, 9×9×9 k-mesh): 42 s on 16 vCPUs (AMD EPYC)."]}}